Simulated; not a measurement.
{"formula": "Ag2CdGeTeSe3", "space_group": "Cm", "property": "a calculation that gave no result", "of": {"calculation": "the study of a defect in HSE06", "settings": {"put": "Er", "on": "Cd"}}, "method": {"name": "the study of a defect in HSE06, for the crystal as relaxed in r²SCAN+rVV10", "program": "VASP 6.6.1"}, "notes": ["The remaining notes are on the crystal's structure and ground state.", "r²SCAN+rVV10 puts Cu's and Ag's filled d levels too high, so such a compound's gap is typically 0.6 to 1.1 eV too narrow, and can close."], "structure": {"cell": {"a": 8.529, "b": 8.358, "c": 7.38, "beta": 124.12}, "sites": [["Ag", "4b", 0, 0.2287, 0], ["Cd", "2a", 0.4705, 0, 0.4801], ["Ge", "2a", 0.9653, 0, 0.4816], ["Te", "2a", 0.3313, 0, 0.7476], ["Se", "2a", 0.8499, 0, 0.7087], ["Se", "4b", 0.3644, 0.2721, 0.2451]], "relaxed_in": "r²SCAN+rVV10", "starting_structure": "a calculated one from the Open Quantum Materials Database"}, "ground_state": {"method": "r²SCAN+rVV10", "program": "our DFT code", "energy_above_hull_meV_per_atom": 40, "magnetic_order": "none"}, "notes_on_the_results": {"notes": ["Not enough of the hybrid's runs finished soundly to give an energy."]}, "run_times": {"this_calculation": ["Our DFT code, r²SCAN single point, 2 runs (8 atoms): 15 s (45 k-points) and 33 s (180 k-points) on 4 vCPUs (Intel Xeon).", "Our DFT code, r²SCAN single point with band energies (8 atoms, 96 k-points, bands at 194 k-points): 19 s on 16 vCPUs (AMD EPYC).", "Our DFT code, r²SCAN single point with band energies, 3 runs (8 atoms): from 17 s (96 k-points, bands at 5 k-points) to 20 s (100 k-points, bands at 4 k-points) on 4 vCPUs, summing to 56 s.", "Our DFT code, HSE06 single point with band energies, 2 runs (8 atoms, 75 k-points): 2.3 min (bands at 1 k-point) and 3.0 min (bands at 5 k-points) on 16 vCPUs (AMD EPYC).", "Our DFT code, HSE06 single point (8 atoms, 75 k-points): 2.0 min on 16 vCPUs (AMD EPYC).", "Our DFT code, r²SCAN DFPT permittivity and Born charges with their ground state (8 atoms, 36 k-points): 2.0 min on 16 vCPUs (AMD EPYC).", "Our DFT code, r²SCAN DFPT Γ-point phonons with their ground state (8 atoms, 36 k-points): 11 min on 16 vCPUs (AMD EPYC).", "pydefect, finite-size charge corrections, 14 runs: 2 to 3 s each on 4 vCPUs (AMD EPYC), summing to 34 s."]}}